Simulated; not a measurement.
{"formula": "Sr2TiO4", "space_group": "I4/mmm", "property": "quasiparticle band gap", "method": {"name": "G₀W₀ from r²SCAN with the DFT code's correction for the incomplete basis, without phonons or spin–orbit coupling, but for the values that name the coupling", "program": "The DFT code, with the basis correction from", "known_error": "In our tests on 28 compounds of Ti, V or Cr, G₀W₀ from r²SCAN with the basis correction and the self-energy's diagonal alone missed 9 measured band gaps by 0.3 eV on average (by 6% in the median) and by 0.9 at worst, and was too wide in 7 and too narrow in 2. It lay from 0.27 eV below to 2.61 eV above the 19 measured optical gaps, which excitons can lower, and differed from them by 32% in the median. Spin–orbit coupling was included in 24 of those tests."}, "notes": ["For the gap with spin–orbit coupling, each band edge is moved as the coupling moves it in r²SCAN.", "Excitons absorb light below this gap: by some tens of meV in a covalent semiconductor, by up to several tenths of an eV in an oxide, and by 1 to 4 eV where molecular ions or separate groups, such as NO₂⁻ or VO₄³⁻, hold them.", "Coordinates of k are in the reciprocal axes of the conventional cell."], "caution": "The crystal's structure or ground state is in some doubt; see the notes after the results.", "structure": {"cell": {"a": 3.889, "c": 12.586}, "sites": [["Sr", "4e", 0, 0, 0.3547], ["Ti", "2a", 0, 0, 0], ["O", "4c", 0, 0.5, 0], ["O", "4e", 0, 0, 0.1578]], "relaxed_in": "r²SCAN", "starting_structure": "a measured one from the Crystallography Open Database"}, "values": {"band_gap_eV": 3.79, "gap_type": "indirect", "valence_top_at": "zone-boundary point k = (0.5, 0.5, 0)", "conduction_bottom_at": "Γ", "least_direct_gap_eV": 4.08, "least_direct_gap_at": "Γ", "numerical_error_eV": 0.25, "quasiparticle_weight_at_valence_top": 0.74, "quasiparticle_weight_at_conduction_bottom": 0.76, "gap_between_the_same_states_in_r²SCAN_eV": 2.42, "gap_between_the_same_states_with_bare_exchange_eV": null, "band_gap_with_spin_orbit_eV": 3.79, "least_direct_gap_with_spin_orbit_eV": 4.07}, "measured": ["Measured: band gap 3.5 eV (powder, UV-Vis against BaSO4).", "Measured: band gap 3.52 eV (powder, 295 K, diffuse reflectance)."], "ground_state": {"method": "r²SCAN", "program": "dft", "energy_above_hull_meV_per_atom": 0, "band_gap_eV": 2.43, "magnetic_order": "none"}, "notes_on_the_results": {"notes": ["On 75 k-points, with the screening and the empty bands cut off at 100 eV, G₀W₀'s gap is an unconverged 3.90 eV between the final edge states. Extrapolating the mesh, from 32 and 75 points, changes that by −0.02 eV. The DFT code's own correction for the incomplete basis, taken from two further runs on that finer mesh, one without it and one with it and with the program's own choice of bands and screening cutoff, changes it by −0.08 eV. An edge lies between the mesh's points, where the correction is interpolated. The numerical error is about ±0.25 eV, mostly from the basis. The basis's share of that error isn't measured for this crystal, but is taken as 40% of the correction, and at least 0.25 eV.", "An edge lies at a k-point that only the coarser mesh has, so the gap with bare exchange isn't given.", "The compact d levels of Ti converge very slowly with the basis in GW, so where they form a band edge, the gap rests on the DFT code's correction for that basis, and may be off by a few tenths of an eV. Its accuracy isn't established for Ti, where the error may be larger.", "Spin–orbit coupling changes r²SCAN's gap by under 0.02 eV.", "As is usual, this G₀W₀ takes only the self-energy's diagonal, and linearises the quasiparticle equation. The weights Z are from the runs without the basis correction.", "The DFT code gives the quasiparticle levels and their correction for the basis, and our own scripts extrapolate them in k-points and interpolate them onto a denser mesh of k-points.", "The remaining notes are on the crystal's structure and ground state.", "Learned potentials relaxed some other structures of this formula and put them higher, and DFT didn't calculate them, so one may still be lower."]}, "run_times": {"this_property": ["G₀W₀@r²SCAN quasiparticle energies with their ground state, 2 runs (7 atoms, 244 bands, 100 eV screening cutoff): 31 s (32 k-points) and 85 s (75 k-points) on 4 vCPUs (AMD EPYC).", "r²SCAN single point with band energies (7 atoms, 100 k-points, bands at 11 k-points): 3 s on 4 vCPUs (Intel Xeon).", "G₀W₀@r²SCAN quasiparticle energies without the basis correction, with their ground state (7 atoms, 75 k-points, 244 bands, 100 eV screening cutoff): 22 s on 4 vCPUs (Intel Xeon).", "G₀W₀@r²SCAN quasiparticle energies with the basis correction, with their ground state (7 atoms, 75 k-points, 174 bands, 101 eV screening cutoff): 26 s on 4 vCPUs (Intel Xeon).", "r²SCAN+SOC single point with band energies (7 atoms, 100 k-points, with a search for the band edges): 16 s on 16 vCPUs (Intel Xeon).", "Together these used 15 vCPU-minutes."]}}